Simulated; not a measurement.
{"material": "amorphous SiO₂/largely crystalline HfO₂ with an oxide layer of 50% Ca and 50% Na", "family": "dipole layers between amorphous silica and largely crystalline hafnia", "design": {"dopant": "Na", "codopant": "Ca", "share": 50}, "added_cations_1e14_per_cm2": {"Ca": 3.63, "Na": 3.63}, "method": "Learned potentials made this structure. NEP89 quenched the two films, and PET-MAD relaxed them, and then, with every mass set to 25 u, melted the middle of the stack at 5000 K, held it at 3200 K for 4.5 ps, cooled it to 1400 K in 9 ps and then to 100 K, and relaxed it. r²SCAN at 500 eV (PAW, Γ point, dipole correction) then relaxed it for up to 12 steps, towards 0.12 eV/Å. Atoms tagged 0 stayed where the potentials put them, and those tagged 2 moved as one body. The undoped stacks' and crystalline oxides' values were calculated beforehand in the DFT code, with the same PAW files. A threshold shift is the vacuum step of a blank, which is the same stack with a layer of HfO₂, less this stack's.", "check_against_measurements": "This method missed its check: for six elements, differences between mean shifts were 0.32 V off, where 0.25 was allowed and predicting no change gives 0.44. That supports a large change's direction, and not its size. The other quantities are unchecked. No measured shift was compared for Ca. No measured shift was compared for Na.", "limits": "There is no silicon channel, gate metal or fixed charge, and the layer was put at the interface by hand. The potentials have no explicit long-range electrostatics. PET-MAD's energies favour large dipoles more than r²SCAN's do, so it probably exaggerates differences between layers. The slab's free faces can set its gap. The melt's height is fixed by an assumed volume for each oxide, which the added thickness mostly repeats.", "note": "This is one small glass. Its step scatters from glass to glass by 0.6 to 1.2 V, depending on the layer, so only the mean of many is a prediction. A state's shares are as the DFT code divides it among the atoms, and another division would give other shares.", "zero_of_the_shifts": "The blank only adds HfO₂ to HfO₂, which should shift nothing, yet its vacuum step lies 0.26 ± 0.05 V from that of the stack with no layer, for an unknown cause. So the zero of these shifts is unsure by about that much, and those from the blank were mostly more negative than the measured ones.", "threshold_shift_of_all_cells_V": {"mean": -1.185, "standard_error": 0.087, "cells": 128, "mean_from_the_stack_with_no_layer": -0.92}, "r2SCAN": {"vacuum_step_hafnia_less_silica_eV": 1.484, "slab_gap_eV": 2.727, "highest_filled_state_shares": {"O": 0.93, "Si": 0.0, "Hf": 0.04, "Ca": 0.02, "Na": 0.01}, "lowest_empty_state_shares": {"O": 0.69, "Si": 0.25, "Hf": 0.01, "Ca": 0.0, "Na": 0.05}, "threshold_shift_V": -3.412, "largest_force_left_eV_per_angstrom": 1.349, "dopants": {"Ca": {"effective_coordination_number": 4.97, "oxygen_bond_angstrom": 2.371, "share_of_its_oxygens_on_Si": 0.17, "share_of_its_oxygens_on_Hf": 0.94}, "Na": {"effective_coordination_number": 3.63, "oxygen_bond_angstrom": 2.368, "share_of_its_oxygens_on_Si": 0.43, "share_of_its_oxygens_on_Hf": 0.57}}, "Si_O_Si_bridges": 46, "oxygens_on_one_Si": 4, "O_O_bonds": 0}, "structure_from_the_learned_potentials": {"cell_angstrom": [10.5, 10.5, 28.0], "elements": "O O O O Si O O Si Si Si O O Si O O O O Si Si O O O O O Si Si O Si O O O O O Si Si Si O Si Si Si Si O O O O O O Si O O O O O O O O O O Si Si Si O O Si O O Si O O O Si O O O O O Hf O O Hf O O O O Hf O O O O O O O Hf O Hf O Hf O O Hf O O Hf Hf Hf Hf O Hf Hf O O Hf O O Hf O O O O O O Hf Hf O Hf O O O O O Hf Hf Hf O O Hf O Hf O O Hf O O O Ca Na Ca O O O Ca O O Ca Na Na Na O", "tags": "10110100000110001001000101100101011111111000110110010101111011101001000121111222212212211111221112221112111221121212212121112112121222221221122211111111111111", "positions_angstrom": [[2.484, 6.485, 10.24], [8.428, 9.501, 7.243], [1.209, 2.666, 9.452], [1.608, 6.023, 12.898], [6.46, 1.243, 5.766], [8.564, 8.115, 12.116], [7.334, 5.438, 5.483], [0.918, 10.482, 6.28], [5.293, 10.36, 8.011], [8.407, 6.592, 5.942], [3.147, 2.494, 5.849], [9.471, 5.674, 12.627], [7.374, 8.173, 11.047], [2.041, 4.934, 5.82], [6.105, 4.55, 7.733], [6.341, 0.931, 7.359], [5.168, 10.442, 9.608], [0.314, 2.493, 8.093], [7.405, 8.448, 7.938], [1.696, 10.074, 10.05], [0.814, 1.424, 7.003], [8.409, 8.034, 5.111], [5.873, 8.886, 7.55], [4.776, 5.498, 9.584], [0.693, 5.272, 6.687], [4.845, 9.455, 10.842], [5.529, 2.042, 12.351], [3.574, 0.929, 5.894], [9.287, 2.164, 8.486], [5.256, 2.896, 9.724], [3.861, 0.274, 7.37], [3.69, 10.009, 11.811], [2.281, 0.068, 5.382], [0.505, 9.49, 9.102], [4.047, 6.501, 10.583], [0.46, 5.34, 12.091], [7.098, 6.195, 13.318], [1.056, 6.542, 9.5], [8.955, 1.298, 9.857], [8.656, 6.909, 13.286], [2.081, 10.359, 11.636], [7.872, 6.982, 7.434], [10.147, 10.115, 5.332], [5.003, 0.852, 5.096], [6.206, 9.127, 11.691], [0.275, 7.96, 9.562], [0.218, 3.897, 7.352], [6.222, 2.596, 11.065], [1.959, 1.523, 11.772], [9.927, 5.966, 5.916], [1.153, 6.205, 7.915], [6.947, 6.612, 10.797], [7.592, 0.254, 5.106], [1.238, 9.721, 12.781], [3.555, 4.084, 7.86], [7.46, 1.662, 10.37], [4.722, 5.995, 12.023], [6.788, 4.157, 11.422], [0.862, 2.44, 11.022], [6.264, 4.364, 6.101], [6.347, 5.63, 11.973], [9.649, 10.356, 9.465], [0.19, 5.514, 10.413], [4.898, 4.13, 8.774], [9.885, 1.774, 11.114], [6.743, 2.852, 5.652], [3.355, 4.049, 6.234], [0.674, 3.658, 12.095], [0.94, 9.397, 7.484], [4.732, 4.597, 5.546], [8.635, 9.6, 5.633], [7.628, 8.626, 9.522], [4.595, 9.476, 21.088], [5.626, 6.258, 17.675], [0.523, 6.28, 17.015], [8.332, 6.127, 17.165], [0.41, 2.476, 14.159], [7.364, 0.73, 22.848], [2.066, 9.474, 20.882], [0.824, 2.477, 22.47], [7.363, 7.732, 22.86], [8.523, 4.224, 19.225], [7.363, 4.225, 22.854], [4.92, 4.23, 22.897], [4.618, 0.701, 17.382], [4.92, 7.724, 22.899], [4.599, 2.479, 21.083], [8.233, 7.735, 19.226], [8.59, 0.683, 19.223], [9.57, 3.59, 14.792], [3.285, 4.247, 19.253], [0.851, 4.057, 18.482], [6.069, 2.477, 22.477], [9.842, 9.476, 21.091], [4.626, 4.207, 17.447], [6.033, 4.154, 18.971], [7.256, 2.486, 18.698], [4.922, 0.729, 22.899], [7.315, 5.985, 20.899], [6.067, 9.476, 22.48], [0.799, 0.909, 18.444], [3.146, 7.732, 19.115], [9.74, 0.586, 17.244], [0.818, 5.977, 22.473], [2.075, 2.518, 18.802], [1.855, 9.472, 18.682], [0.47, 9.241, 17.016], [3.481, 7.727, 21.368], [6.063, 5.978, 22.48], [10.396, 0.858, 15.284], [2.047, 3.231, 14.705], [8.728, 7.728, 21.381], [3.373, 2.453, 17.278], [7.313, 9.478, 20.895], [7.243, 5.802, 18.808], [4.598, 5.979, 21.08], [10.176, 4.231, 22.901], [8.654, 2.282, 17.176], [2.117, 7.73, 22.846], [5.93, 2.531, 17.127], [9.844, 5.98, 21.087], [1.762, 5.922, 18.649], [7.217, 9.62, 18.797], [3.221, 0.666, 19.261], [3.484, 4.228, 21.365], [6.055, 0.79, 18.914], [8.473, 9.485, 17.204], [2.07, 2.479, 20.882], [4.25, 7.52, 15.291], [2.117, 4.224, 22.839], [4.242, 7.726, 17.221], [3.486, 0.727, 21.365], [8.732, 4.229, 21.38], [10.177, 0.728, 22.9], [9.846, 2.481, 21.087], [0.822, 9.474, 22.472], [0.562, 7.731, 19.1], [8.734, 0.728, 21.377], [2.117, 0.725, 22.836], [3.164, 9.579, 17.184], [9.709, 7.672, 17.59], [2.068, 5.983, 20.886], [10.175, 7.725, 22.904], [7.319, 2.483, 20.893], [2.959, 5.642, 14.808], [7.367, 2.506, 15.314], [9.746, 4.369, 16.929], [4.445, 8.02, 10.229], [5.676, 9.119, 17.646], [3.123, 5.825, 17.167], [4.2, 2.451, 14.396], [4.817, 4.39, 15.437], [9.157, 7.572, 14.617], [0.352, 9.13, 14.674], [8.137, 5.189, 9.37], [4.824, 9.378, 14.193], [6.453, 6.262, 15.519], [4.89, 0.66, 15.459]]}, "structure_after_r2SCAN": {"cell_angstrom": [10.5, 10.5, 28.0], "elements": "O O O O Si O O Si Si Si O O Si O O O O Si Si O O O O O Si Si O Si O O O O O Si Si Si O Si Si Si Si O O O O O O Si O O O O O O O O O O Si Si Si O O Si O O Si O O O Si O O O O O Hf O O Hf O O O O Hf O O O O O O O Hf O Hf O Hf O O Hf O O Hf Hf Hf Hf O Hf Hf O O Hf O O Hf O O O O O O Hf Hf O Hf O O O O O Hf Hf Hf O O Hf O Hf O O Hf O O O Ca Na Ca O O O Ca O O Ca Na Na Na O", "tags": "10110100000110001001000101100101011111111000110110010101111011101001000121111222212212211111221112221112111221121212212121112112121222221221122211111111111111", "positions_angstrom": [[2.342, 6.463, 10.292], [8.428, 9.501, 7.243], [1.261, 2.656, 9.38], [1.01, 6.239, 12.861], [6.46, 1.243, 5.766], [8.468, 7.798, 12.127], [7.334, 5.438, 5.483], [0.918, 10.482, 6.28], [5.293, 10.36, 8.011], [8.407, 6.592, 5.942], [3.147, 2.494, 5.849], [9.136, 5.229, 12.336], [7.32, 7.984, 11.019], [2.041, 4.934, 5.82], [6.105, 4.55, 7.733], [6.341, 0.931, 7.359], [5.2, 10.418, 9.613], [0.314, 2.493, 8.093], [7.405, 8.448, 7.938], [1.756, 10.08, 9.895], [0.814, 1.424, 7.003], [8.409, 8.034, 5.111], [5.873, 8.886, 7.55], [4.67, 5.473, 9.577], [0.693, 5.272, 6.687], [4.819, 9.399, 10.816], [5.482, 1.58, 12.15], [3.574, 0.929, 5.894], [9.287, 2.164, 8.486], [5.242, 2.83, 9.642], [3.861, 0.274, 7.37], [3.601, 9.854, 11.761], [2.281, 0.068, 5.382], [0.491, 9.511, 9.073], [3.926, 6.529, 10.506], [0.203, 5.324, 11.891], [6.848, 6.006, 13.244], [0.96, 6.579, 9.465], [9.033, 1.336, 9.899], [8.47, 6.482, 13.186], [2.082, 10.387, 11.468], [7.872, 6.982, 7.434], [10.147, 10.115, 5.332], [5.003, 0.852, 5.096], [6.146, 8.938, 11.653], [0.22, 8.002, 9.537], [0.218, 3.897, 7.352], [6.134, 2.421, 11.016], [2.201, 1.538, 11.537], [9.927, 5.966, 5.916], [1.153, 6.205, 7.915], [6.841, 6.445, 10.702], [7.592, 0.254, 5.106], [0.99, 9.933, 12.525], [3.555, 4.084, 7.86], [7.545, 1.711, 10.373], [4.566, 6.054, 11.946], [6.503, 4.007, 11.459], [1.05, 2.511, 10.983], [6.264, 4.364, 6.101], [6.126, 5.521, 11.866], [9.664, 10.38, 9.492], [-0.057, 5.584, 10.236], [4.898, 4.13, 8.774], [10.054, 1.797, 11.136], [6.743, 2.852, 5.652], [3.355, 4.049, 6.234], [1.007, 3.897, 11.77], [0.94, 9.397, 7.484], [4.732, 4.597, 5.546], [8.635, 9.6, 5.633], [7.645, 8.546, 9.535], [3.912, 8.072, 20.369], [4.954, 4.938, 17.079], [-0.118, 4.859, 16.195], [7.638, 4.721, 16.33], [-0.21, 0.981, 13.56], [6.681, -0.674, 22.128], [1.383, 8.071, 20.162], [0.141, 1.073, 21.751], [6.681, 6.328, 22.14], [7.857, 2.825, 18.473], [6.681, 2.821, 22.135], [4.238, 2.827, 22.177], [3.876, -0.652, 16.727], [4.237, 6.321, 22.18], [3.916, 1.075, 20.364], [7.558, 6.336, 18.446], [7.869, -0.71, 18.519], [8.738, 1.993, 13.902], [2.577, 2.818, 18.557], [0.134, 2.653, 17.717], [5.386, 1.073, 21.757], [9.159, 8.072, 20.372], [3.901, 2.867, 16.865], [5.375, 2.777, 18.257], [6.551, 1.102, 17.962], [4.239, -0.675, 22.18], [6.632, 4.581, 20.179], [5.384, 8.072, 21.76], [0.057, -0.48, 17.989], [2.46, 6.39, 18.468], [9.042, -0.796, 16.7], [0.136, 4.573, 21.753], [1.337, 1.121, 18.096], [1.12, 8.074, 18.063], [-0.228, 7.969, 16.52], [2.798, 6.323, 20.648], [5.38, 4.574, 21.76], [10.139, -0.379, 15.012], [1.194, 2.148, 14.08], [8.045, 6.325, 20.662], [2.618, 1.108, 16.533], [6.631, 8.074, 20.175], [6.639, 4.424, 18.077], [3.915, 4.575, 20.36], [9.493, 2.827, 22.182], [7.906, 0.884, 16.431], [1.434, 6.326, 22.126], [5.154, 1.141, 16.38], [9.161, 4.576, 20.367], [0.987, 4.519, 17.98], [6.516, 8.221, 18.074], [2.567, -0.727, 18.502], [2.801, 2.824, 20.645], [5.368, -0.585, 18.192], [7.725, 8.154, 16.478], [1.388, 1.076, 20.162], [3.403, 6.21, 14.727], [1.434, 2.82, 22.12], [3.538, 6.357, 16.657], [2.803, -0.677, 20.646], [8.049, 2.825, 20.66], [9.494, -0.676, 22.18], [9.164, 1.077, 20.368], [0.139, 8.071, 21.752], [-0.136, 6.263, 18.32], [8.051, -0.676, 20.657], [1.434, -0.679, 22.116], [2.333, 8.156, 16.444], [9.039, 6.289, 16.693], [1.385, 4.58, 20.167], [9.492, 6.321, 22.184], [6.636, 1.079, 20.174], [2.03, 4.385, 14.446], [6.643, 1.204, 14.46], [9.058, 2.932, 16.087], [4.352, 8.02, 10.084], [4.936, 7.814, 16.898], [2.442, 4.481, 16.62], [3.416, 1.264, 14.041], [4.026, 3.199, 14.867], [9.148, 6.836, 14.535], [1.061, 8.118, 14.566], [8.287, 4.847, 9.803], [4.768, 7.876, 14.011], [5.659, 4.795, 14.938], [3.918, -0.751, 14.767]]}, "run_times": ["melt and quench of 2 cells with the learned potential PET-MAD, 64 runs (158 atoms): 2,185 to 5,118 s each on 4 vCPUs (AMD EPYC, Intel Xeon).", "r²SCAN relaxation, 128 runs (158 atoms): 114 to 1,376 s each on 16 vCPUs (AMD EPYC, Intel Xeon).", "HSE06 single point, 4 runs (158 atoms): 381 to 628 s each on 16 vCPUs (AMD EPYC)."]}